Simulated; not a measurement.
{"formula": "Ca2IrSn8", "space_group": "P4/mmm", "property": "Mössbauer parameters", "of": {"nucleus": "193Ir"}, "method": {"name": "r²SCAN", "program": "dft", "known_error": "These runs use's own PAW data, which differ from the ground state's."}, "notes": ["Spin–orbit coupling is left out, which can move the gradients at and beside Ir and Sn. In our tests it moved some heavy elements' by next to nothing, and Bi's in Bi₂Se₃ by over half.", "The remaining notes are on the crystal's structure and ground state.", "r²SCAN puts grey tin, the reference for Sn, about 0.1 eV per atom too far below white tin, the metal (against the real difference in Mehl et al., arXiv:2010.07168). So a metal's formation energy can be about 0.1 eV too high for each Sn atom, as our fit to measured intermetallics also finds, with a wide scatter. That changes its energy above the hull only where elemental Sn is a competing phase."], "structure": {"cell": {"a": 4.692, "c": 12.58}, "sites": [["Ca", "2g", 0, 0, 0.3069], ["Ir", "1a", 0, 0, 0], ["Sn", "2e", 0, 0.5, 0.5], ["Sn", "2h", 0.5, 0.5, 0.3044], ["Sn", "4i", 0, 0.5, 0.1209]], "relaxed_in": "r²SCAN", "starting_structure": "a calculated one from the Alexandria database"}, "values": {"sites": {"Ir": {"isomer_shift_mm_per_s": -0.88, "quadrupole_splitting_mm_per_s": 0.79, "Vzz_1e21_V_per_m2": 5.13, "asymmetry": 0, "Vzz_axis": "along c"}}}, "ground_state": {"method": "r²SCAN", "program": "dft", "energy_above_hull_meV_per_atom": 85, "magnetic_order": "none"}, "notes_on_the_results": {"notes": ["The parameters are for atoms at rest. Velocities are for the γ ray of 73 keV. The splitting has the sign of eQVzz, for the ground level's tabulated quadrupole moment Q of +751 mb (Stone, IAEA, INDC(NDS)-0833, 2021).", "By Löwdin's projections in the DFT code, Ir's d orbitals hold 8.21 electrons, and dxy + dx²−y² − (dxz + dyz)/2 − dz² is −0.05, with z along the axis of Vzz. These counts move charge from anions to cations, so they compare only between sites with like neighbours, and to about 0.03 electron. A positive imbalance makes Vzz more positive, but uneven p orbitals, which aren't counted, often outweigh it.", "The isomer shift is against Ir metal, from the density at the nucleus by a straight line that is fitted to the measured shifts of 7 sites. So few sites make the known error itself unsure, and five of them are complex ions, which we calculated in salts of our own choice."]}, "run_times": {"this_property": ["r²SCAN single point with electric field gradients (11 atoms, 726 k-points): 69 s on 4 vCPUs (Intel Xeon).", "r²SCAN single point with electric field gradients on a coarser k-mesh as a check (11 atoms, 324 k-points): 59 s on 4 vCPUs (Intel Xeon).", "r²SCAN single point (11 atoms, 324 k-points): 44 s on 4 vCPUs (Intel Xeon).", "Together these used 11 vCPU-minutes."]}}